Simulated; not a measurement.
{"formula": "GeSi2S6", "space_group": "C2/c", "property": "Seebeck coefficient against doping and temperature", "of": {"carriers": "holes"}, "method": {"name": "Boltzmann equation at a constant relaxation time, on HSE06's bands with spin–orbit coupling, as our own script fitted them to its levels and r²SCAN's", "program": "The DFT code and BoltzTraP2 26.3.1", "known_error": "In our only tests with gaps over 1 eV in r²SCAN, on three oxides and TiCoSb, whose gaps reach 2.2 eV, it fell short of all 14 measured coefficients, typically by a third. Our checks add no k-points between the lines that a note describes, so a value can occasionally be off by several times what they show, above all where many bands cross near an edge, as in a supercell."}, "notes": ["Each mass is that of one parabolic band with as many holes and the same conductivity or Seebeck coefficient.", "The values without an axis are for grains of all orientations side by side. In so low a symmetry the axes are the conductivity's principal ones, which are found anew at each doping and temperature.", "While one sign of carrier conducts, the coefficient depends on how the relaxation time changes with energy, and not on its length. The second set of values has scattering in proportion to the density of states, which in doped crystals missed measurements by more, nearly always falling short, and sometimes had the wrong sign.", "Doping only moves the Fermi level in the static crystal's bands, which is crude at 10²¹ per cm³. Phonon drag and polarons are left out, and whether the crystal can be so doped or so heated isn't calculated.", "The remaining notes are on the crystal's structure and ground state.", "The gap in r²SCAN is typically 20 to 30% too narrow, by our tests."], "values": {"net_doping_per_cm3": [1e+18, 1e+19, 1e+20, 1e+21], "seebeck_coefficient_microvolt_per_K": {"300 K": [532, 336, 157, 55], "600 K": [640, 442, 252, 95], "900 K": [700, 502, 307, 129]}, "seebeck_coefficient_with_scattering_by_density_of_states_microvolt_per_K": {"300 K": [476, 280, 100, -15], "600 K": [563, 365, 172, 13], "900 K": [622, 424, 228, 52]}, "seebeck_coefficient_by_axis_microvolt_per_K": {"best conducting": {"300 K": [536, 340, 162, 61], "600 K": [649, 452, 261, 107], "900 K": [712, 514, 319, 141]}, "second": {"300 K": [532, 336, 156, 48], "600 K": [633, 435, 244, 78], "900 K": [686, 488, 292, 107]}, "third": {"300 K": [515, 319, 135, 49], "600 K": [616, 419, 229, 100], "900 K": [691, 493, 300, 140]}}, "conductivity_over_relaxation_time_1e18_per_ohm_m_s": {"300 K": [0.024, 0.24, 2.3, 15], "600 K": [0.019, 0.19, 1.8, 12], "900 K": [0.013, 0.13, 1.3, 9.6]}, "conductivity_over_relaxation_time_by_axis_1e18_per_ohm_m_s": {"best conducting": {"300 K": [0.035, 0.35, 3.4, 25], "600 K": [0.028, 0.28, 2.7, 20], "900 K": [0.021, 0.21, 2.1, 16]}, "second": {"300 K": [0.031, 0.3, 2.9, 19], "600 K": [0.023, 0.23, 2.2, 14], "900 K": [0.016, 0.16, 1.5, 10]}, "third": {"300 K": [0.0072, 0.071, 0.63, 2.5], "600 K": [0.0046, 0.046, 0.42, 2.3], "900 K": [0.003, 0.03, 0.29, 2.0]}}, "fermi_level_below_the_valence_band_top_eV": {"300 K": [-0.09, -0.03, 0.04, 0.19], "600 K": [-0.26, -0.14, -0.01, 0.16], "900 K": [-0.45, -0.28, -0.09, 0.12]}, "conductivity_mass_in_electron_masses": {"300 K": [1.2, 1.2, 1.2, 1.9], "600 K": [1.5, 1.5, 1.6, 2.3], "900 K": [2.1, 2.1, 2.2, 2.9]}, "seebeck_mass_in_electron_masses": {"300 K": [1.4, 1.4, 1.4, 1.9], "600 K": [1.6, 1.6, 1.6, 1.7], "900 K": [1.7, 1.7, 1.7, 1.6]}, "highest_power_factor_over_relaxation_time_1e10_W_per_m_K2_s": {"300 K": 6.0, "600 K": 14, "900 K": 18}, "doping_at_that_power_factor_per_cm3": {"300 K": 4e+20, "600 K": 4e+20, "900 K": 5e+20}, "seebeck_coefficient_at_that_power_factor_microvolt_per_K": {"300 K": 85, "600 K": 157, "900 K": 179}, "with_a_coefficient_of_at_least_100_microvolt_per_K": {"highest_power_factor_over_relaxation_time_1e10_W_per_m_K2_s": {"300 K": 5.9}, "doping_at_that_power_factor_per_cm3": {"300 K": 3e+20}, "seebeck_coefficient_at_that_power_factor_microvolt_per_K": {"300 K": 102}}, "gap_of_these_bands_eV": 2.77}, "structure": {"cell": {"a": 12.438, "b": 12.749, "c": 5.824, "beta": 116.71}, "sites": [["Ge", "4e", 0, 0.2118, 0.25], ["Si", "8f", 0.2203, 0.4191, 0.3531], ["S", "8f", 0.0993, 0.1031, 0.5835], ["S", "8f", 0.1194, 0.2913, 0.1137], ["S", "8f", 0.1698, 0.4324, 0.6561]], "relaxed_in": "r²SCAN", "starting_structure": "a calculated one from the Alexandria database"}, "ground_state": {"method": "r²SCAN", "program": "dft", "energy_above_hull_meV_per_atom": 64, "magnetic_order": "none"}, "notes_on_the_results": {"notes": ["The bands are r²SCAN's, corrected by a fit to HSE06's own levels at 36 k-points. Near the edges the fit misses a point that is left out of it by about 3 meV, on average.", "The bands have a gap of 2.77 eV, against a gap of 2.06 eV in r²SCAN with spin–orbit coupling.", "Within 0.3 eV of their top, the valence bands have maxima at the zone-boundary point k = (0, 1, 0) (one valley). Here k is in the reciprocal axes of the conventional cell. Valleys with a barrier of under 15 meV between them count as one. Where two bands cross, the interpolation can make the crossing look like a valley.", "The sums count the calculated bands' states within 1.2 eV of the band edges, with BoltzTraP2's limit on the Fermi function's argument (fd._FD_XMAX) set to 60. For the second set, our script finds the mean squared velocity at each energy in bins of 0.005 meV, on up to eight randomly shifted k-meshes.", "BoltzTraP2 interpolated the bands from 3,085 k-points that symmetry leaves distinct, and misses further points near the edges by about 1 meV. The crystal's lattice planes lie up to 8.4 Å apart, so each k-point near a band edge was put on a line of 16 across the zone, at right angles to those planes. As a check, the sums were repeated with lines of half as many, with other random shifts. That changes the given tables of Seebeck coefficients and conductivities by 2% or less, with a coefficient's size taken as at least 86 μV/K and at most 500.", "The highest power factor is sought among the dopings of 10¹⁷ to 10²¹ per cm³ that give the coefficient the carriers' own sign, and leave the Fermi level within 0.5 eV of the gap. At 300 K its coefficient is under 100 μV/K in size, so the carriers' own conduction of heat would leave a poor thermoelectric."]}, "run_times": {"this_property": ["r²SCAN+SOC single point with band energies, 5 runs (18 atoms, 24 k-points): from 16 s (bands at 6 k-points) to 2.0 min (bands at 93 k-points) on 16 vCPUs, summing to 4.8 min.", "Gaussian-process model of a hybrid's correction to the bands, 3 runs: 2 s each on 4 vCPUs (AMD EPYC), summing to 6 s.", "HSE06+SOC single point with band energies, 2 runs (18 atoms, 12 k-points, light settings): 1.8 min (bands at 12 k-points) and 4.7 min (bands at 18 k-points) on 16 vCPUs.", "r²SCAN+SOC single point with band energies, 23 runs (18 atoms, 24 k-points): from 51 s (bands at 122 k-points) to 3.8 min (bands at 123 k-points) on 16 vCPUs (Intel Xeon), summing to 51 min.", "BoltzTraP2, band interpolation and Boltzmann transport, 2 runs (18 atoms, 11 bands): 33 s (1,481 irreducible k-points) and 1.8 min (3,085 irreducible k-points) on 4 vCPUs (Intel Xeon).", "BoltzTraP2, band interpolation and search for valleys (18 atoms, 11 bands, 270 irreducible k-points): 5 s on 4 vCPUs (Intel Xeon).", "Together these used 17 vCPU-hours."]}}